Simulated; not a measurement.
{"formula": "BaY2In2", "space_group": "P4/mbm", "property": "magnetic ground state among collinear orders", "method": {"name": "r²SCAN", "program": "dft", "known_error": "On metals with no moment on V to Ni or in an f shell in our tests, it told rightly whether a magnet has a net moment or is an antiferromagnet in 4 of 7, gave moments to 7 of 18 that have no magnetic order, and made weak magnets' moments several times too large. Its competing phases and elements may have used any of our builds. Put on one zero, their energies agreed within 0.13 meV per atom in nine of ten, but about one magnetic run in fifty ended in another state."}, "notes": ["The moments are spins alone, and a site's is that within a sphere whose radius is about 0.4 of its atom's shortest bond.", "The polarisation is averaged over about 0.1 eV."], "caution": "Some of these results are doubtful; see the notes after them.", "values": {"magnetic_order": "ferromagnetic", "kind_of_order_is_decided_in_this_method": false, "net_moment_μB_per_formula_unit": 0.56, "magnetisation_T": 0.042, "site_moments_μB": {"Y": 0.15}, "spin_polarisation_at_fermi_level_percent": 16, "list_of_orders": [{"order": "parallel spins", "energy_meV_per_magnetic_atom": 0}, {"order": "no moments", "energy_meV_per_magnetic_atom": 4.8}]}, "structure": {"cell": {"a": 9.447, "c": 3.469}, "sites": [["Ba", "2a", 0, 0, 0], ["Y", "4g", 0.1253, 0.6253, 0], ["In", "4h", 0.3284, 0.8284, 0.5]], "relaxed_in": "r²SCAN", "starting_structure": "a calculated one from the Alexandria database"}, "ground_state": {"method": "r²SCAN", "program": "dft", "energy_above_hull_meV_per_atom": 89}, "notes_on_the_results": {"notes": ["By their coarse meshes of k-points, the list's energies can be several meV off.", "The magnetic order is undecided, since a rougher run with opposed spins, which are slight within the atomic spheres, ended near or below parallel spins and wasn't followed up. The values are for the lowest of the other states. DFT often gives a metal weak moments that the real one lacks, so this one's may not be real.", "No state is clearly lower than this one, of those found from seven collinear starts. The list's distances and energies, per Y, are from rougher runs with fewer k-points, on the structure relaxed from parallel spins. With the two compared states relaxed and with the full k-points, the best other state lies 4.4 meV per Y higher. One rougher run, whose opposed spins are slight within the atomic spheres, ended 0.1 meV per Y above parallel spins, and isn't counted among the other states. So parallel spins may lead by less or not at all."]}}